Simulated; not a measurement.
{"formula": "BaEu2F8", "space_group": "C2/m", "property": "Bader charges", "method": {"name": "r²SCAN, with Bader's analysis of the density", "program": "our DFT code", "known_error": "In our tests on over 100 crystals, our DFT code's and VASP's mean charges of an element differed by 0.01 e in the median, and by about 0.3 e at most, in perchlorates, where our DFT code's match a calculation with all the electrons."}, "notes": ["A Bader charge is not an oxidation state: in a salt it's usually smaller, and in an alloy it also counts how the atoms share the space.", "Our own script averages the atoms' charges, and gives any maximum of the density on a bond between two like atoms of a non-metal or metalloid to those atoms.", "The remaining notes are on the crystal's structure and ground state.", "r²SCAN puts Eu's filled 4f levels too high, which narrows the gap of a compound of divalent Eu or closes it, and its volume can be 5% too small. It also binds trivalent Eu too weakly, by about 0.6 eV for each Eu atom beyond its usual error, in our test against measurement.", "Beside the open 4f shell of trivalent Ce, Eu or Yb, the gap in r²SCAN usually opens at the 4f levels, and was 4 to 8 times too narrow in our tests on five oxides.", "r²SCAN can choose the wrong magnetic order, or give one to a crystal that really has none."], "caution": "The crystal's structure or ground state is in some doubt; see the notes after the results.", "values": {"mean_charges_e": {"Ba": 1.76, "Eu": 2.32, "F": -0.8}, "mean_basin_volumes_Å3": {"Ba": 23.2, "Eu": 14.1, "F": 13.8}}, "structure": {"cell": {"a": 7.095, "b": 10.665, "c": 4.341, "beta": 100.24}, "sites": [["Ba", "2a", 0, 0, 0], ["Eu", "4h", 0, 0.3238, 0.5], ["F", "4g", 0, 0.2554, 0], ["F", "4i", 0.3844, 0, 0.2185], ["F", "8j", 0.1869, 0.1386, 0.5683]], "relaxed_in": "r²SCAN", "starting_structure": "a calculated one, made by putting other elements into a structure from the Materials Project or the Crystallography Open Database and relaxing it with the learned potential PET-OMat"}, "ground_state": {"method": "r²SCAN", "program": "our DFT code", "energy_above_hull_meV_per_atom": 0, "magnetic_order": "antiferromagnetic", "kind_of_order_is_decided_in_this_method": false}, "notes_on_the_results": {"notes": ["The remaining notes are on the crystal's structure and ground state.", "Its Eu has a moment of about 6 μB, which marks it as trivalent, or nearly so. The real trivalent ion has no moment in its ground state, since its orbital moment, which is left out here, cancels its spin. r²SCAN also puts its one empty majority-spin 4f level at or just above the Fermi level, which closes any real gap or makes it far too narrow.", "The magnetic order is undecided, since the lowest states are too close to rank with confidence.", "The gap depends on the order: in r²SCAN and on the same k-points, another state, with a net moment of 12.0 μB per formula unit, has a gap that is 0.07 eV narrower."]}, "run_times": {"this_property": ["Our DFT code, r²SCAN single point with Bader charges (11 atoms, 288 k-points, spin-polarised): 54 s on 16 vCPUs (AMD EPYC)."]}}